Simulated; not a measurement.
{"title": "The residual resistivity of NiSi (MnP type) with N between the sites, 6.2 for each 100 of all its sites", "composition, at.%": {"Ni": 47.1, "Si": 47.1, "N": 5.9}, "the perfect crystal": "NiSi (MnP type), Pnma (62)", "series": ["The residual resistivity of NiSi (MnP type) with N between the sites", "The residual resistivity of NiSi (MnP type) with defects, about 6 for each 100 of all the crystal's sites", "The residual resistivity of conductors with N between the sites, about 6 for each 100 of all the crystal's sites"], "method": "The Kubo–Greenwood formula, summed by our own script on the levels and velocities of plane-wave PAW DFT in VASP 6.6.1, in r²SCAN, PBEsol and LDA, all on structures that PBEsol relaxed at 520 eV on 2×2×2 k-points. Each method has one self-consistent run on each cell, on 8 other inequivalent k-points, at 400 eV, with a Gaussian smearing of 0.1 eV and the PBE PAW datasets N, Si and Ni. These cells have no spin, since PBEsol, begun with parallel moments, had kept none over 0.15 μB by the end of its relaxation, though its iterations can lose weak ones. A periodic cell conducts perfectly by itself, so each one's conductivity, as a mean over directions, was summed with an added scattering rate η of 0.1 to 0.5 eV (a Lorentzian's half width), and fitted to 1/(ρ + aη) + cη. The result is the cells' mean ρ, and the extrapolation is our own. The atoms are at rest, so it leaves out phonons, as well as grain boundaries, surfaces, spin–orbit coupling and localisation beyond the cell.", "structures found by": "Three supercells of different shapes each had 96 Ni and 96 Si sites. In each, 12 N atoms were put at random, but at least 2.45 Å apart, on images of one place. That place is the lowest that the learned potential PET-MAD found for a lone one, by relaxing it from 8 holes and points between neighbours. Each cell was shaken and relaxed on PET-MAD, and PBEsol then relaxed its atoms and its cell. The disorder is frozen in, and wasn't annealed. We didn't calculate whether the crystal would hold so much, or would hold it in this form, so a real film may instead have other defects, clusters or a second phase.", "our tests": "We compared about 680 of our results with about 3 defects for each 100 sites, in PBEsol, with the dilute limit by another method and program, which they needn't match exactly. In hosts with ample carriers, about 530 defects with no spin gave a median of 0.99 times that limit, with four fifths between 0.78 and 1.22 times, and all between 0.3 and 2.5. Another 70 weak scatterers, whose limit is under 5 µΩ·cm, gave 0.8 to 2.3 times, and 34 that were run with spin 0.2 to 1.9. In semimetals and other hosts with few carriers, 46 gave 0.1 to 3.3 times. That leaves out the cases that we call unresolved and ten whose guests lay in another place, and no larger amount was compared. The functionals share these errors, so their spread is no bound on them.", "lab check": "This method narrowly passed its lab check on crystals. r²SCAN (or PBEsol, for three with moments) was off by a factor of 1.32 on average, where our limit for passing is 1.35, against the measured residual resistivities of 21 crystals with 2 to 26% of vacancies or solutes. It gave 0.6 to 1.3 times the measured value, but 3.5 times for one nitride whose perfect crystal is unstable. It put in the right order all ten pairs that differ only in amount, and whose measured values differ by over 20%. None had interstitials or exchanged atoms, and none was of NiAl, TiN, Ru, Mo, Rh or Ir.", "doubts": ["Some of these results are doubtful; see the notes after them."], "results": {"r²SCAN": {"the residual resistivity, in µΩ·cm": 127, "the same from each cell alone, µΩ·cm": [111, 148, 121], "the same from η of 0.2 to 0.6 eV, µΩ·cm": 135, "the same for the perfect crystal, which should give zero, µΩ·cm": 0.9, "states at the Fermi level, per eV and atom": 0.3, "the perfect crystal's states there": 0.26}, "PBEsol": {"the residual resistivity, in µΩ·cm": 124, "the same from each cell alone, µΩ·cm": [113, 141, 118], "the same from η of 0.2 to 0.6 eV, µΩ·cm": 131, "the same for the perfect crystal, which should give zero, µΩ·cm": 0.9, "states at the Fermi level, per eV and atom": 0.32, "the perfect crystal's states there": 0.27}, "LDA": {"the residual resistivity, in µΩ·cm": 123, "the same from each cell alone, µΩ·cm": [111, 140, 117], "the same from η of 0.2 to 0.6 eV, µΩ·cm": 130, "the same for the perfect crystal, which should give zero, µΩ·cm": 0.9, "states at the Fermi level, per eV and atom": 0.32, "the perfect crystal's states there": 0.27}}, "the methods' range, as % of their mean": 3, "the resistivity over the number of defects for each 100 of all the sites, µΩ·cm": {"r²SCAN": 20, "PBEsol": 20, "LDA": 20}, "each element's rough share of the states at the Fermi level within the atoms' spheres, in r²SCAN, %": {"Ni": 81, "Si": 16, "N": 3}, "the relaxed cells, in PBEsol": {"density, g/cm³": 5.97, "the perfect crystal's density, g/cm³": 6.09, "swelling over the perfect crystal with as many sites, % by volume (unsure by 0.5 points or more)": 4.0, "a guest's mean number of host atoms within 1.25 times its distance from the second nearest": {"Si": 2.0, "Ni": 3.0}, "the largest principal strain of any cell against the perfect crystal, at equal volumes, % (unsure by up to 2 points)": 6.1, "rms move of the atoms from their sites, Å": 0.17, "shortest and typical distance from an atom of the first element to the nearest of the second, Å": {"N–N": [2.78, 3.88], "N–Ni": [1.86, 1.92], "N–Si": [1.71, 1.73], "Ni–Ni": [2.49, 2.58], "Ni–Si": [2.17, 2.27], "Si–Si": [2.49, 2.66]}}, "the first cell": {"vectors, Å": [[0.005, 7.093, -10.966], [-10.105, -7.093, -5.478], [-10.12, 7.103, 5.494]], "atoms, Å": [["N", -7.82, 8.07, -4.76], ["N", -7.75, -2.71, -4.77], ["N", -17.48, -0.9, -0.77], ["N", -17.87, 4.48, -4.66], ["N", -2.67, 0.83, -4.71], ["N", -12.47, 2.69, -0.79], ["N", -7.39, 2.76, -6.24], ["N", -9.99, 9.78, -7.5], ["N", -14.97, -0.92, -2.02], ["N", -5.24, 4.51, -3.53], ["N", -7.46, 6.19, -0.71], ["N", -14.97, 2.76, -7.45], ["Si", -14.26, 0.85, -4.9], ["Si", -13.59, 2.74, -2.21], ["Si", -10.76, 2.6, -0.64], ["Si", -11.77, 0.84, -3.36], ["Si", -14.22, 0.9, 0.56], ["Si", -13.47, 9.8, -7.67], ["Si", -11.06, 9.79, -6.04], ["Si", -11.81, 7.88, -8.75], ["Si", -14.24, 4.34, -10.43], ["Si", -13.56, 6.25, -7.69], ["Si", -11.03, 6.18, -5.94], ["Si", -11.76, 4.47, -8.7], ["Si", -14.27, 4.54, -4.89], ["Si", -13.51, 6.3, -2.23], ["Si", -10.94, 6.2, -0.56], ["Si", -11.74, 4.48, -3.3], ["Si", -14.29, 4.44, 0.5], ["Si", -3.45, -0.99, -2.2], ["Si", -10.99, 13.37, -5.93], ["Si", -11.66, 4.4, 2.3], ["Si", -14.23, 8.07, -4.89], ["Si", -3.36, 2.76, -7.72], ["Si", -10.97, 9.86, -0.54], ["Si", -11.75, 8.06, -3.25], ["Si", -9.46, -2.7, -4.97], ["Si", -8.51, -0.94, -2.2], ["Si", -5.91, 6.16, -11.51], ["Si", -6.68, -2.74, -3.29], ["Si", -9.22, 0.96, -10.4], ["Si", -8.51, 2.72, -7.64], ["Si", -5.66, 2.7, -6.11], ["Si", -6.63, 0.93, -8.66], ["Si", -9.32, 0.8, -4.91], ["Si", -8.5, 2.5, -2.24], ["Si", -5.97, 2.52, -0.5], ["Si", -6.65, 0.83, -3.18], ["Si", -9.25, 0.75, 0.45], ["Si", -8.29, 9.63, -7.76], ["Si", -6.0, 9.68, -5.99], ["Si", -6.69, 7.86, -8.81], ["Si", -9.21, 4.39, -10.49], ["Si", -8.56, 6.19, -7.85], ["Si", -5.9, 6.25, -5.99], ["Si", -6.63, 4.52, -8.73], ["Si", -9.25, 4.48, -4.93], ["Si", -8.55, 6.22, -2.13], ["Si", -5.74, 6.12, -0.58], ["Si", -6.95, 4.31, -3.3], ["Si", -9.23, 4.35, 0.52], ["Si", -8.51, 6.25, 3.31], ["Si", -15.79, 6.13, -11.45], ["Si", -6.7, 4.28, 2.13], ["Si", -9.54, 8.0, -4.87], ["Si", -8.55, 9.94, -2.2], ["Si", -16.09, 2.7, -6.04], ["Si", -6.73, 8.04, -3.31], ["Si", -9.26, 8.01, 0.51], ["Si", -18.65, 2.66, -2.27], ["Si", -16.01, 2.67, -0.48], ["Si", -16.75, 0.94, -3.27], ["Si", -9.16, 11.65, -4.89], ["Si", -18.59, 6.36, -7.68], ["Si", -16.02, 6.41, -5.91], ["Si", -16.81, 4.63, -8.69], ["Si", -4.39, 0.78, -4.9], ["Si", -3.37, 2.61, -2.21], ["Si", -11.03, -4.45, -6.06], ["Si", -1.56, 0.82, -3.32], ["Si", -4.11, 0.83, 0.46], ["Si", -13.53, 2.58, -13.26], ["Si", -10.99, 2.64, -11.42], ["Si", -11.73, 0.88, -14.22], ["Si", -4.14, 4.44, -10.43], ["Si", -3.39, 6.26, -7.73], ["Si", -11.03, -0.79, -11.43], ["Si", -1.6, 4.51, -8.73], ["Si", -4.08, 4.54, -4.92], ["Si", -13.51, -0.84, -7.67], ["Si", -11.02, -0.9, -6.01], ["Si", -11.77, -2.6, -8.7], ["Si", -14.29, -2.79, -4.97], ["Si", -13.26, -1.0, -2.24], ["Si", -11.04, 6.11, -11.52], ["Si", -11.76, -2.77, -3.27], ["Si", -14.25, 0.95, -10.54], ["Si", -13.25, 2.68, -7.58], ["Si", -11.0, 2.7, -5.93], ["Si", -11.73, 0.93, -8.67], ["Si", -9.28, -6.13, -5.0], ["Si", -8.51, 2.6, -13.16], ["Si", -5.96, 2.7, -11.37], ["Si", -16.69, 8.0, -8.6], ["Si", -9.47, -2.58, -10.35], ["Si", -8.52, -0.83, -7.68], ["Si", -5.96, -0.87, -6.01], ["Si", -16.73, 4.47, -3.3], ["Ni", -15.05, 1.07, -1.67], ["Ni", -12.71, 2.7, -4.4], ["Ni", -10.21, 2.66, -3.75], ["Ni", -12.54, 0.74, -1.13], ["Ni", -15.05, 8.12, -7.11], ["Ni", -12.73, 2.66, 1.15], ["Ni", -10.26, 2.5, 1.55], ["Ni", -12.59, 8.0, -6.5], ["Ni", -15.13, 4.72, -7.05], ["Ni", -12.73, 6.14, -9.97], ["Ni", -10.22, 6.15, -9.32], ["Ni", -12.57, 4.53, -6.45], ["Ni", -15.1, 4.48, -1.69], ["Ni", -12.71, 6.29, -4.42], ["Ni", -10.24, 6.2, -3.7], ["Ni", -12.57, 4.66, -1.13], ["Ni", -5.0, 4.37, -12.64], ["Ni", -12.67, 5.96, 1.11], ["Ni", -10.15, 6.17, 1.66], ["Ni", -12.56, 11.55, -6.46], ["Ni", -4.9, 0.87, -7.16], ["Ni", -12.69, 9.83, -4.42], ["Ni", -10.21, 9.89, -3.81], ["Ni", -12.5, 8.13, -1.1], ["Ni", -10.06, 4.37, -12.71], ["Ni", -7.65, -0.75, -4.36], ["Ni", -5.15, -1.01, -3.74], ["Ni", -7.53, 4.39, -12.05], ["Ni", -10.06, 0.94, -7.12], ["Ni", -7.62, 2.71, -9.81], ["Ni", -5.11, 2.71, -9.15], ["Ni", -7.55, 0.77, -6.48], ["Ni", -10.06, 0.76, -1.78], ["Ni", -7.71, 2.44, -4.39], ["Ni", -5.14, 2.54, -3.83], ["Ni", -7.53, 0.78, -1.01], ["Ni", -10.08, 7.8, -7.12], ["Ni", -7.7, 2.52, 1.0], ["Ni", -5.13, 2.54, 1.67], ["Ni", -7.52, 7.8, -6.64], ["Ni", -10.07, 4.43, -7.15], ["Ni", -7.64, 6.14, -10.04], ["Ni", -5.07, 6.21, -9.28], ["Ni", -7.54, 4.74, -6.54], ["Ni", -10.01, 4.43, -1.74], ["Ni", -7.7, 6.11, -4.3], ["Ni", -5.1, 6.49, -3.83], ["Ni", -7.53, 4.15, -1.1], ["Ni", -10.02, 11.74, -7.04], ["Ni", -7.7, 6.2, 1.23], ["Ni", -15.32, -1.01, -3.91], ["Ni", -7.49, 11.33, -6.61], ["Ni", -10.05, 8.04, -1.72], ["Ni", -7.64, 10.05, -4.33], ["Ni", -15.26, 2.58, -9.33], ["Ni", -7.58, 8.22, -1.2], ["Ni", -10.07, 7.99, 3.77], ["Ni", -17.79, 2.5, -4.45], ["Ni", -15.22, 2.69, -3.87], ["Ni", -17.64, 1.09, -1.07], ["Ni", -20.14, 4.59, -7.13], ["Ni", -17.78, 6.44, -9.84], ["Ni", -15.21, 6.19, -9.31], ["Ni", -17.61, 4.61, -6.55], ["Ni", -4.95, 0.83, -1.74], ["Ni", -2.59, 2.84, -4.42], ["Ni", -10.23, -4.43, -9.27], ["Ni", -2.45, 0.81, -1.13], ["Ni", -5.0, 7.97, -7.25], ["Ni", -12.7, -4.5, -4.51], ["Ni", -10.21, -4.48, -3.76], ["Ni", -12.57, 0.92, -12.0], ["Ni", -4.93, 4.54, -7.15], ["Ni", -2.57, 6.22, -9.94], ["Ni", -10.15, -0.8, -14.7], ["Ni", -2.43, 4.51, -6.53], ["Ni", -4.97, 4.23, -1.65], ["Ni", -12.69, -0.8, -9.88], ["Ni", -10.21, -0.78, -9.2], ["Ni", -12.59, -2.66, -6.51], ["Ni", -15.09, 4.15, -12.67], ["Ni", -12.74, -0.98, -4.46], ["Ni", -10.23, -0.95, -3.75], ["Ni", -12.57, 4.28, -12.0], ["Ni", -15.06, 0.78, -7.12], ["Ni", -12.69, 2.66, -9.85], ["Ni", -10.16, 2.71, -9.21], ["Ni", -12.52, 0.87, -6.4], ["Ni", -10.07, 0.91, -12.63], ["Ni", -7.59, -4.68, -4.35], ["Ni", -15.19, 2.69, 1.73], ["Ni", -7.5, 0.95, -11.91], ["Ni", -10.03, -2.65, -7.21], ["Ni", -7.63, -0.64, -9.87], ["Ni", -15.21, 6.3, -3.72], ["Ni", -7.47, -2.67, -6.7]]}, "notes_on_the_results": {"doubts": ["A cell changed its shape by 6%, which a film's surroundings might not allow."]}, "run_times": ["relaxations with the learned potential PET-MAD, and not DFT, 5 runs (57 to 204 atoms): 35 to 70 s each on 4 vCPUs (AMD EPYC).", "PBEsol test for moments, in VASP, 4 runs (192 to 204 atoms): 892 to 2,918 s each on 32 vCPUs (AMD EPYC).", "PBEsol relaxation, in VASP, 8 runs (192 to 204 atoms): 2,237 to 8,253 s each on 32 vCPUs (AMD EPYC, Intel Xeon).", "r²SCAN single point with optical matrix elements, in VASP, 6 runs (192 to 204 atoms): 1,373 to 2,622 s each on 32 vCPUs (AMD EPYC, Intel Xeon).", "PBEsol single point with optical matrix elements, in VASP, 6 runs (192 to 204 atoms): 1,057 to 2,758 s each on 32 vCPUs (AMD EPYC, Intel Xeon).", "LDA single point with optical matrix elements, in VASP, 6 runs (192 to 204 atoms): 983 to 2,053 s each on 32 vCPUs (AMD EPYC, Intel Xeon)."]}